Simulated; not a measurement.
{"title": "Si₃H₈(g) → Si₂H₅* + SiH₃*, at the two atoms of one dimer (bare Si and bare Si) on otherwise H-covered Si(001)-2×1", "sort": "dissociative adsorption", "process": "epitaxy on Si from the vapour, or its doping, pretreatment or contamination", "equation": "Si₃H₈(g) → Si₂H₅* + SiH₃*", "surface": "H-covered Si(001)-2×1: rows of dimers, eight to a cell. Each dangling bond bears H, except at the reacting site. The site is the two atoms of one dimer (Si and Si), which are bare. What it costs to uncover a site isn't counted. In the equation, * marks a group on the surface.", "molecules": ["trisilane"], "series": [{"series": "dissociative adsorption, as the reaction changes (crystal: Si; face: (001)-2×1; cover of the other sites: H; at the two atoms of one dimer (bare Si and bare Si))", "what_changes": "the reaction", "here": "Si₃H₈(g) → Si₂H₅* + SiH₃*"}, {"series": "dissociative adsorption, as the crystal changes (reaction: Si₃H₈(g) → Si₂H₅* + SiH₃*; face: (001)-2×1; cover of the other sites: H; site: the two atoms of one dimer)", "what_changes": "the crystal", "here": "Si, at the two atoms of one dimer (bare Si and bare Si)"}, {"series": "dissociative adsorption, as the face changes (reaction: Si₃H₈(g) → Si₂H₅* + SiH₃*; crystal: Si; cover of the other sites: H)", "what_changes": "the face", "here": "(001)-2×1, at the two atoms of one dimer (bare Si and bare Si)"}, {"series": "dissociative adsorption, as the cover of the other sites changes (reaction: Si₃H₈(g) → Si₂H₅* + SiH₃*; crystal: Si; face: (001)-2×1; at the two atoms of one dimer (bare Si and bare Si))", "what_changes": "the cover of the other sites", "here": "H"}, {"series": "dissociative adsorption, as the site changes (reaction: Si₃H₈(g) → Si₂H₅* + SiH₃*; crystal: Si; face: (001)-2×1; cover of the other sites: H)", "what_changes": "the site", "here": "at the two atoms of one dimer (bare Si and bare Si)"}, {"series": "dissociative adsorption, as the site's atoms change (reaction: Si₃H₈(g) → Si₂H₅* + SiH₃*; crystal: Si; face: (001)-2×1; cover of the other sites: H; site: the two atoms of one dimer)", "what_changes": "the site's atoms", "here": "at the two atoms of one dimer (bare Si and bare Si)"}], "method": {"slab": "The slab has 7 atomic layers, and was built at the bulk's r²SCAN+rVV10 lattice constants. Its lowest two layers are held, as is the underside's ending of H. The top's reconstruction and cover were chosen, and weren't tested against others. For this record DFT relaxed all but the 64 held atoms of the slab's 158 (Si₁₁₂H₄₆), in a periodic cell of 15.37 by 15.37 Å at 90° (2.36 nm²) that is 27.5 Å high.", "dft": "Plane-wave PAW DFT in our DFT code, with a cutoff of 510 eV (around which the plane waves fade out), the single k-point (0.25, 0.25), Gaussian smearing of 0.02 eV and a dipole correction. Each gas is one molecule in a box, at the same cutoff. Structures were converged on r²SCAN+rVV10's own forces, to 0.03 eV/Å unless a doubt says otherwise, by our optimiser, in which a learned potential only chooses the next point. Each energy is then a single point with a search for lower electronic states, magnetic ones included. The values in HSE06-D3(BJ), rev-vdW-DF2 and RPBE are such single points on r²SCAN+rVV10's structures, and not those methods' own minima or saddles. RPBE has no dispersion term, so can put a state that dispersion binds, as it does a large adsorbed molecule, far too high.", "search": "Paths were searched with the potential PET-MAD (PET-MAD-S 1.6, learned from r²SCAN without spin), with D3(BJ) added. From 2 choices of reacting atoms it relaxed 336 poses with the bonds half made, tried to climb from 51 of them to saddles, and drove the bonds from 30 other starts, and found 18 paths, repeats included. 5 of the lowest paths were then tried in DFT. The record gives one that runs downhill from the gas if there is one, and otherwise the lowest, preferring those without side reactions. Each saddle has a negative curvature in DFT, and was followed down on both sides. A lower path, or another reaction altogether, may exist. Any barrier between the gas and the path's start wasn't searched for in DFT.", "clusters": "A value “on a cluster” is the slab's in HSE06-D3(BJ), plus the named method's less HSE06-D3(BJ)'s on H20Si12, which is cut from each structure around the reacting atoms, with H on its 12 cut bonds. A gas is its own cluster. Those runs are our DFT code's, all-electron and scalar-relativistic, with the functionals in x2c-TZVPPall with added diffuse functions, and with no counterpoise correction. CCSD(T) is on restricted Hartree–Fock orbitals, with a frozen core and frozen natural orbitals, in x2c-TZVPPall, and MP2 adds the step to x2c-QZVPPall with diffuse functions, without extrapolating. Whatever the cluster leaves out, such as most of a molecule's binding by dispersion, stays the hybrid's. As a test of the cut, the change from r²SCAN+rVV10 to HSE06-D3(BJ) in the barrier differs by 0.04 eV between cluster and slab, or 6% of that value.", "zero_point_terms": "They are harmonic, from the vibrations of 17 atoms at and around the reacting bonds, with all the others held. Each is for r²SCAN+rVV10's own states, and needn't suit a method whose value is between others.", "warnings": "The optimiser's points go through the program's interface for dynamics, which can warn of a trajectory's energy whenever the search jumps to an unrelated structure. A real change of electronic state at a given structure shows against its single point, and is then listed as a doubt."}, "known_errors": ["This sort of step missed our check against measurements. Against 3 measured activation energies of hydrides' and HCl's sticking on Si(001) and Ge(001), with zero-point terms added and the lowest of our mechanisms for each, r²SCAN+rVV10 was off by 0.33 eV on average (98% of their mean size), and too low in each. On the same structures the error was 0.26 eV (77%) in HSE06-D3(BJ), 0.21 eV (62%) in rev-vdW-DF2, 0.19 eV (57%) in RPBE. An apparent activation energy of sticking is only a rough measure of the saddle's energy from the gas.", "In 94 random steps of this kind, a second search with two to four times the tries found a path more than 0.1 eV lower, or one with no barrier, in 6, where barriers averaged 1.0 eV. Six slower ones hadn't ended, and neither search can find a mechanism that wasn't among its routes.", "On our structures, mostly of non-metals, VASP's single points repeated 133 of r²SCAN+rVV10's barriers to 0.008 eV on average (1% of their mean size), and 159 reaction energies to 0.012 eV (1%). A finer k-mesh moved such values by under 0.01 eV on average (under 1%), and by 0.17 eV at most.", "Energies are electronic ones, extrapolated to no smearing, with no zero-point, thermal or entropy terms and no spin–orbit coupling. They hold for this slab and coverage, and the slab's size wasn't varied for this case."], "doubts": ["Some of these results are doubtful; see the notes after them."], "reacting_bonds": {"site_and_mechanism": "Si₂H₅ goes to a surface Si atom and SiH₃ to the other", "bonds_to_form": ["Si159–Si11", "Si160–Si12"], "bonds_to_break": ["Si159–Si160"]}, "outcome": "One saddle was found on the path.", "values": [{"quantity": "barrier", "definition": "The energy of the saddle less that of the adsorbed complex. The path itself starts 0.04 eV above the latter, and no barrier between those two was calculated.", "eV": {"r²SCAN+rVV10": 0.61, "CCSD(T) on a cluster": 0.78, "HSE06-D3(BJ)": 0.7, "rev-vdW-DF2": 0.59, "RPBE": 0.48, "ωB97M-V on a cluster": 0.81}, "agreement": "The slab's 3 methods with dispersion span 0.11 eV, or 18% of r²SCAN+rVV10's value.", "zero_point_term_to_add_eV": {"r²SCAN+rVV10": -0.04}}, {"quantity": "saddle's energy from the gas", "definition": "The energy of the saddle less that of the reactants apart. It's negative where the saddle lies below the gas's level.", "eV": {"r²SCAN+rVV10": 0.0, "CCSD(T) on a cluster": 0.14, "HSE06-D3(BJ)": -0.19, "rev-vdW-DF2": 0.01, "RPBE": 0.67, "ωB97M-V on a cluster": 0.04}, "agreement": "The slab's 3 methods with dispersion lie on both sides of zero, and span 0.20 eV.", "zero_point_term_to_add_eV": {"r²SCAN+rVV10": 0.0}}, {"quantity": "reverse barrier", "definition": "The energy of the saddle less that of the path's end.", "eV": {"r²SCAN+rVV10": 2.78, "CCSD(T) on a cluster": 3.06, "HSE06-D3(BJ)": 2.85, "rev-vdW-DF2": 2.62, "RPBE": 2.4, "ωB97M-V on a cluster": 2.99}, "agreement": "The slab's 3 methods with dispersion span 0.23 eV, or 8% of r²SCAN+rVV10's value.", "zero_point_term_to_add_eV": {"r²SCAN+rVV10": -0.05}}, {"quantity": "largest rise", "definition": "Each method's own largest rise from one state to a later one, between the reactants and the products, among the states that it calculated. In r²SCAN+rVV10 it's from the adsorbed complex to the saddle.", "eV": {"r²SCAN+rVV10": 0.61, "CCSD(T) on a cluster": 0.78, "HSE06-D3(BJ)": 0.7, "rev-vdW-DF2": 0.59, "RPBE": 0.67, "ωB97M-V on a cluster": 0.81}, "agreement": "The slab's 3 methods with dispersion span 0.11 eV, or 18% of r²SCAN+rVV10's value.", "zero_point_term_to_add_eV": {"r²SCAN+rVV10": -0.04}}, {"quantity": "adsorption energy", "definition": "The energy of the adsorbed complex less that of the reactants apart. It's negative where the gas binds, before it reacts. Only places near the reacting sites were searched.", "eV": {"r²SCAN+rVV10": -0.6, "CCSD(T) on a cluster": -0.64, "HSE06-D3(BJ)": -0.89, "rev-vdW-DF2": -0.58, "RPBE": 0.19, "ωB97M-V on a cluster": -0.77}, "agreement": "The slab's 3 methods with dispersion agree on the sign, and span 0.31 eV, or 52% of r²SCAN+rVV10's value. RPBE, without dispersion, has the opposite sign to r²SCAN+rVV10.", "zero_point_term_to_add_eV": {"r²SCAN+rVV10": 0.03}}, {"quantity": "reaction energy", "definition": "The energy of the path's end less that of the reactants apart. It's negative where the step releases energy. The product is the minimum in which this path ends, and may not be the lowest.", "eV": {"r²SCAN+rVV10": -2.77, "CCSD(T) on a cluster": -2.92, "HSE06-D3(BJ)": -3.04, "rev-vdW-DF2": -2.6, "RPBE": -1.72, "ωB97M-V on a cluster": -2.94}, "agreement": "The slab's 3 methods with dispersion agree on the sign, and span 0.44 eV, or 16% of r²SCAN+rVV10's value. RPBE, without dispersion, has the same sign as r²SCAN+rVV10.", "zero_point_term_to_add_eV": {"r²SCAN+rVV10": 0.05}}], "rate_constants": {"about": "log₁₀ of rates in s⁻¹ over one saddle at one site, by harmonic transition-state theory. Each takes its method's energies, and r²SCAN+rVV10's quantum vibrations of the atoms that the zero-point terms cover, with those under 50 cm⁻¹ raised to that. The spread is that of the methods with dispersion. It isn't the whole error, since tunnelling, other paths, anharmonic motion and the other atoms' entropy are left out. None is given where a barrier is too low for the theory, or from a molecule that the method binds by under 3kT. They haven't been checked against measurements, and aren't rates of growth or etching.", "tables": [{"of": "From the gas over the saddle. It's for a free site and an ideal gas at 1 Torr, and holds while adsorbed molecules mostly desorb again. None is given where they would mostly fill the site.", "rates": [{"celsius": 400, "log10_per_second": {"r²SCAN+rVV10": 0.2, "CCSD(T) on a cluster": -0.8, "HSE06-D3(BJ)": 1.7, "rev-vdW-DF2": 0.2, "RPBE": -4.8, "ωB97M-V on a cluster": -0.1}, "spread_in_decades": 2.5}, {"celsius": 600, "log10_per_second": {"r²SCAN+rVV10": 0.4, "CCSD(T) on a cluster": -0.4, "HSE06-D3(BJ)": 1.5, "rev-vdW-DF2": 0.4, "RPBE": -3.5, "ωB97M-V on a cluster": 0.2}, "spread_in_decades": 1.9}, {"celsius": 800, "log10_per_second": {"r²SCAN+rVV10": 0.5, "CCSD(T) on a cluster": -0.1, "HSE06-D3(BJ)": 1.5, "rev-vdW-DF2": 0.5, "RPBE": -2.6, "ωB97M-V on a cluster": 0.4}, "spread_in_decades": 1.6}, {"celsius": 1000, "log10_per_second": {"r²SCAN+rVV10": 0.7, "CCSD(T) on a cluster": 0.1, "HSE06-D3(BJ)": 1.4, "rev-vdW-DF2": 0.6, "RPBE": -2.0, "ωB97M-V on a cluster": 0.5}, "spread_in_decades": 1.3}]}, {"of": "From the adsorbed complex over the saddle. The molecule can desorb instead, so this doesn't rank gases by how readily they react.", "rates": [{"celsius": 400, "log10_per_second": {"r²SCAN+rVV10": 8.7, "CCSD(T) on a cluster": 7.4, "HSE06-D3(BJ)": 8.0, "rev-vdW-DF2": 8.8, "RPBE": null, "ωB97M-V on a cluster": 7.2}, "spread_in_decades": 1.6}, {"celsius": 600, "log10_per_second": {"r²SCAN+rVV10": 9.7, "CCSD(T) on a cluster": 8.7, "HSE06-D3(BJ)": 9.2, "rev-vdW-DF2": 9.8, "RPBE": null, "ωB97M-V on a cluster": 8.5}, "spread_in_decades": 1.3}, {"celsius": 800, "log10_per_second": {"r²SCAN+rVV10": 10.4, "CCSD(T) on a cluster": 9.6, "HSE06-D3(BJ)": 9.9, "rev-vdW-DF2": 10.4, "RPBE": null, "ωB97M-V on a cluster": 9.4}, "spread_in_decades": 1.0}, {"celsius": 1000, "log10_per_second": {"r²SCAN+rVV10": 10.8, "CCSD(T) on a cluster": 10.1, "HSE06-D3(BJ)": 10.4, "rev-vdW-DF2": 10.8, "RPBE": null, "ωB97M-V on a cluster": 10.0}, "spread_in_decades": 0.8}]}, {"of": "Backwards from the path's end over the saddle.", "rates": [{"celsius": 400, "log10_per_second": {"r²SCAN+rVV10": -7.8, "CCSD(T) on a cluster": -9.9, "HSE06-D3(BJ)": -8.4, "rev-vdW-DF2": -6.6, "RPBE": -5.0, "ωB97M-V on a cluster": -9.4}, "spread_in_decades": 3.3}, {"celsius": 600, "log10_per_second": {"r²SCAN+rVV10": -3.1, "CCSD(T) on a cluster": -4.7, "HSE06-D3(BJ)": -3.5, "rev-vdW-DF2": -2.2, "RPBE": -0.9, "ωB97M-V on a cluster": -4.3}, "spread_in_decades": 2.5}, {"celsius": 800, "log10_per_second": {"r²SCAN+rVV10": -0.2, "CCSD(T) on a cluster": -1.5, "HSE06-D3(BJ)": -0.5, "rev-vdW-DF2": 0.6, "RPBE": 1.6, "ωB97M-V on a cluster": -1.1}, "spread_in_decades": 2.1}, {"celsius": 1000, "log10_per_second": {"r²SCAN+rVV10": 1.9, "CCSD(T) on a cluster": 0.8, "HSE06-D3(BJ)": 1.6, "rev-vdW-DF2": 2.5, "RPBE": 3.4, "ωB97M-V on a cluster": 1.0}, "spread_in_decades": 1.7}]}]}, "notes": ["HSE06-D3(BJ)'s values, and those on a cluster that build on them, are less sure, since the program warned of the surface before the step (dispersion reference change)."], "states": {"about": "All of these are r²SCAN+rVV10's, unless a key names another method. An atom's number is its place in the cell, and a bonded neighbour is any atom within about 1.3 times the sum of the covalent radii, which at a saddle can be a mere contact. Energies count from the surface before the step, with any arriving gas far away. An imaginary wavenumber is from DFT's curvature along a direction that the optimiser's model gave, so its size is a lower limit. Stiff vibrations are the harmonic ones above 1300 cm⁻¹, of the atoms around the reacting bonds alone. Bader's charges are left out where their basins were doubtful, and on a slab with covalent bonds between like atoms, where their signs can mislead. Löwdin's are on another scale, and are too positive by the electrons that their orbitals miss, as their mean shows. A slab's gap and edges are those of the whole thin slab at its k-points, surface states and underside included, so they aren't the material's own. Those points omit Γ, so they can overstate even the slab's gap, and serve only to compare states. Where a molecule has no bound empty level, its LUMO is a state of its box. The dipole is the whole cell's, and is positive where its positive end is on top.", "in_order": [{"state": "the surface before the step", "is": "a minimum", "bonded_neighbours_Å": {"Si11": "Si12 2.30, Si23 2.38, Si27 2.38", "Si12": "Si11 2.30, Si28 2.33, Si24 2.33"}, "loewdin_charges_e": {"Si11": -0.14, "Si12": 0.22, "mean of all atoms": 0.04}, "gap_eV": {"r²SCAN+rVV10": 1.17, "HSE06-D3(BJ)": 1.56}, "band_edges_from_the_vacuum_eV": {"r²SCAN+rVV10": {"highest_filled": -5.15, "lowest_empty": -3.97}, "HSE06-D3(BJ)": {"highest_filled": -5.33, "lowest_empty": -3.77}}, "dipole_e_Å": 0.14}, {"state": "the arriving gas", "is": "a molecule of Si₃H₈", "lengths_Å": {"Si159–Si160": 2.34}, "stiff_vibrations_per_cm": [2191, 2198, 2209, 2213, 2217, 2218, 2220, 2222], "bonded_neighbours_Å": {"Si159": "H169 1.49, H168 1.49, Si160 2.34, Si164 2.34", "Si160": "H161 1.48, H163 1.49, H162 1.49, Si159 2.34"}, "loewdin_charges_e": {"Si159": 0.24, "Si160": 0.4, "mean of all atoms": 0.05}, "homo_lumo_gap_eV": {"r²SCAN+rVV10": 6.35, "HSE06-D3(BJ)": 6.88}}, {"state": "the adsorbed complex", "is": "a minimum off the path, the lowest that was found with the gas whole, which may lie at another site", "energy_eV": -0.6, "lengths_Å": {"Si159–Si160": 2.33, "H161–Si11": 1.75, "Si160–Si11": 2.92}, "stiff_vibrations_per_cm": [1711, 2141, 2164, 2169, 2214, 2219, 2229, 2246], "bonded_neighbours_Å": {"Si11": "H161 1.75, Si23 2.35, Si27 2.35, Si12 2.37, Si160 2.92", "Si159": "H168 1.48, H169 1.50, Si160 2.33, Si164 2.34", "Si160": "H162 1.48, H163 1.49, H161 1.58, Si159 2.33, Si11 2.92", "H161": "Si160 1.58, Si11 1.75"}, "loewdin_charges_e": {"Si11": 0.25, "Si159": 0.24, "Si160": 0.51, "H161": -0.07, "mean of all atoms": 0.04}, "gap_eV": {"r²SCAN+rVV10": 1.54, "HSE06-D3(BJ)": 1.97}, "dipole_e_Å": 0.38, "other_bonds_since_the_reactants": "Si11–Si160 and Si11–H161 formed"}, {"state": "the path's start", "is": "a minimum", "energy_eV": -0.56, "lengths_Å": {"Si159–Si11": 2.97, "Si160–Si12": 3.78, "Si159–Si160": 2.34}, "other_bonds_since_the_reactants": "Si11–H168 formed"}, {"state": "the saddle", "is": "a saddle", "energy_eV": 0.0, "lengths_Å": {"Si159–Si11": 2.84, "Si160–Si12": 2.65, "Si159–Si160": 2.48}, "angles_deg": {"Si160–Si159–Si11": 96, "Si159–Si160–Si12": 77}, "imaginary_wavenumber_per_cm": 231, "stiff_vibrations_per_cm": [1605, 2007, 2071, 2142, 2177, 2196, 2213, 2220], "bonded_neighbours_Å": {"Si11": "H168 1.66, Si23 2.34, Si27 2.34, Si12 2.38, Si159 2.84", "Si12": "Si28 2.37, Si11 2.38, Si24 2.38, Si160 2.65", "Si159": "H169 1.50, H168 1.63, Si164 2.37, Si160 2.48, Si11 2.84", "Si160": "H163 1.49, H162 1.51, H161 1.51, Si159 2.48, Si12 2.65"}, "loewdin_charges_e": {"Si11": 0.23, "Si12": -0.09, "Si159": 0.26, "Si160": 0.38, "mean of all atoms": 0.04}, "gap_eV": {"r²SCAN+rVV10": 1.35, "HSE06-D3(BJ)": 1.79}, "dipole_e_Å": 0.13, "other_bonds_since_the_reactants": "Si11–H168 formed"}, {"state": "the path's end", "is": "a minimum", "energy_eV": -2.77, "lengths_Å": {"Si159–Si11": 2.35, "Si160–Si12": 2.34, "Si159–Si160": 4.28}, "stiff_vibrations_per_cm": [2175, 2187, 2196, 2203, 2206, 2211, 2212, 2222], "bonded_neighbours_Å": {"Si11": "Si159 2.35, Si23 2.36, Si27 2.36, Si12 2.41", "Si12": "Si160 2.34, Si28 2.36, Si24 2.36, Si11 2.41", "Si159": "H169 1.49, H168 1.49, Si164 2.34, Si11 2.35", "Si160": "H163 1.49, H162 1.49, H161 1.49, Si12 2.34"}, "loewdin_charges_e": {"Si11": 0.01, "Si12": 0.01, "Si159": 0.24, "Si160": 0.4, "mean of all atoms": 0.04}, "gap_eV": {"r²SCAN+rVV10": 1.97, "HSE06-D3(BJ)": 2.43}, "dipole_e_Å": 0.21}]}, "structures": {"about": "Positions in Å of the reacting groups and the atoms that hold them, with the vacuum along +z. The slab is periodic in its plane, so two bonded atoms may be printed a cell apart. The minima and saddles are r²SCAN+rVV10's.", "the path's start": "Si11 8.69 7.68 14.70; Si12 10.99 7.69 15.27; Si23 7.80 5.73 13.74; Si24 11.41 5.84 13.81; Si27 7.80 9.64 13.75; Si28 11.41 9.54 13.81; Si159 8.23 7.22 17.60; Si160 9.60 8.84 18.58; H161 9.83 9.95 17.63; H162 8.87 9.37 19.77; H163 10.87 8.23 19.03; Si164 6.12 6.82 18.56; H165 5.36 5.86 17.72; H166 6.33 6.24 19.91; H167 5.38 8.10 18.68; H168 7.77 7.79 16.21; H169 8.91 5.94 17.30", "the saddle": "Si11 8.56 7.69 14.75; Si12 10.91 7.70 15.12; Si23 7.78 5.72 13.76; Si24 11.43 5.79 13.80; Si27 7.79 9.66 13.73; Si28 11.43 9.58 13.79; Si159 8.84 7.39 17.56; Si160 11.14 8.31 17.69; H161 12.29 9.14 17.18; H162 10.79 9.18 18.87; H163 11.70 7.04 18.25; Si164 6.87 7.39 18.90; H165 5.79 6.58 18.28; H166 7.20 6.84 20.24; H167 6.39 8.79 19.06; H168 7.98 7.95 16.29; H169 9.01 5.98 17.10", "the path's end": "Si11 8.39 7.67 14.99; Si12 10.80 7.69 15.00; Si23 7.81 5.76 13.74; Si24 11.42 5.77 13.77; Si27 7.79 9.61 13.78; Si28 11.41 9.60 13.76; Si159 7.35 7.42 17.09; Si160 11.62 7.75 17.19; H161 13.08 8.01 17.18; H162 10.95 8.84 17.94; H163 11.36 6.47 17.89; Si164 6.19 9.33 17.78; H165 5.09 8.97 18.71; H166 7.09 10.30 18.45; H167 5.59 9.99 16.58; H168 6.35 6.32 16.93; H169 8.33 6.99 18.12"}, "notes_on_the_results": {"doubts": ["Another proposed path, which might be lower, came to nothing in DFT. It reacted in another way first."]}, "run_times": ["relaxations with the learned potential PET-MAD and D3(BJ) (158 atoms): 36 s on 8 vCPUs (Intel Xeon).", "search for the step's paths with the learned potential PET-MAD and D3(BJ), 2 runs (169 atoms): 3,735 to 10,382 s each on 16 vCPUs (AMD EPYC, Intel Xeon).", "r²SCAN+rVV10 relaxation in our DFT code, with the learned potential PET-MAD choosing the steps, 8 runs (158 to 169 atoms): 67 to 241 s each on 16 vCPUs (AMD EPYC, Intel Xeon).", "r²SCAN+rVV10 single point in our DFT code, with a search for lower electronic states, 11 runs (158 to 169 atoms): 128 to 294 s each on 16 vCPUs (AMD EPYC, Intel Xeon).", "r²SCAN+rVV10 relaxation of a molecule in our DFT code, with the learned potential PET-MAD choosing the steps (11 atoms): 22 s on 8 vCPUs (AMD EPYC).", "r²SCAN+rVV10 single point of a molecule in our DFT code, with a search for lower electronic states (11 atoms): 31 s on 8 vCPUs (AMD EPYC).", "r²SCAN+rVV10 search for saddles and their ends in our DFT code, with the learned potential PET-MAD choosing the steps, 2 runs (169 atoms): 5,922 to 7,704 s each on 16 vCPUs (AMD EPYC).", "search for the lowest product with the learned potential PET-MAD and D3(BJ) (169 atoms): 805 s on 16 vCPUs (AMD EPYC).", "rev-vdW-DF2 single point of a molecule in our DFT code, with a search for lower electronic states (11 atoms): 13 s on 8 vCPUs (AMD EPYC).", "RPBE single point of a molecule in our DFT code, with a search for lower electronic states (11 atoms): 8 s on 8 vCPUs (AMD EPYC).", "HSE06-D3(BJ) single point of a molecule in our DFT code, with a search for lower electronic states (11 atoms): 28 s on 8 vCPUs (AMD EPYC).", "rev-vdW-DF2 single point in our DFT code, with a search for lower electronic states, 3 runs (158 to 169 atoms): 67 to 135 s each on 16 vCPUs (AMD EPYC).", "RPBE single point in our DFT code, with a search for lower electronic states, 3 runs (158 to 169 atoms): 57 to 75 s each on 16 vCPUs (AMD EPYC).", "HSE06-D3(BJ) single point in our DFT code, with a search for lower electronic states, 3 runs (158 to 169 atoms): 20 to 23 s each on one H200.", "r²SCAN+rVV10 force constants by finite differences in our DFT code, 6 runs (158 to 169 atoms): 352 to 2,599 s each on 16 vCPUs (AMD EPYC, Intel Xeon).", "r²SCAN+rVV10 force constants by finite differences in our DFT code (11 atoms): 328 s on 8 vCPUs (AMD EPYC).", "ωB97M-V single point in our DFT code, with a search for lower electronic states (169 atoms): 73 s on one H200.", "rev-vdW-DF2 single points on 3 structures in our DFT code, with a search for lower electronic states (169 atoms): 424 s on 16 vCPUs (Intel Xeon).", "RPBE single points on 3 structures in our DFT code, with a search for lower electronic states (169 atoms): 256 s on 16 vCPUs (AMD EPYC).", "HSE06-D3(BJ) single points on 3 structures in our DFT code, with a search for lower electronic states (169 atoms): 62 s on one H200.", "single points of a molecule or a capped cluster in HSE06-D3(BJ), ωB97M-V, r²SCAN+rVV10, in a triple-zeta basis, in our DFT code, 5 runs (11 to 32 atoms): 5 to 70 s each on 8 vCPUs (AMD EPYC).", "CCSD(T) of a molecule or a capped cluster in a triple-zeta basis, with MP2 in a quadruple-zeta one, in our DFT code, 4 runs (21 to 32 atoms): 60 to 566 s each on 32 vCPUs (AMD EPYC, Intel Xeon).", "CCSD(T) of a molecule or a capped cluster in a triple-zeta basis, with MP2 in a quadruple-zeta one, in our DFT code (11 atoms): 20 s on 8 vCPUs (AMD EPYC)."]}